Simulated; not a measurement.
{"formula": "Cu2ZnSiSe2S2", "space_group": "Fmm2", "property": "surface energy and band edges", "of": {"face": "(1 1 3)", "terminations": ["half a plane of Cu, with S at 0.21 Å beneath it as cut", "half a plane of Cu, with Se at 0.54 Å beneath it as cut"]}, "method": {"name": "r²SCAN on a slab", "program": "dft"}, "notes": ["The cut leaves half of one plane on each side, and a face that ends in a whole plane can have very different values.", "The cut breaks 3.8 Cu–S (2.27 Å), 3.8 Cu–Se (2.41 Å), 1.9 Si–S (2.17 Å) and 1.9 Zn–Se (2.45 Å) bonds per nm², for the two new faces together.", "The slab's two sides differ, so its energy and stress are their means, and any pair of numbers is in the order of the terminations.", "The slab is bare and stoichiometric. A learned potential (PET-OMat) chose its cut.", "The remaining notes are on the crystal's structure and ground state.", "r²SCAN puts Cu's and Ag's filled d levels too high, so such a compound's gap is typically 0.6 to 1.1 eV too narrow, and can close."], "caution": "Some of these results are doubtful; see the notes after them.", "structure": {"cell": {"a": 7.535, "b": 7.652, "c": 10.792}, "sites": [["Cu", "8b", 0.25, 0.25, 0], ["Zn", "4a", 0, 0, 0.2303], ["Si", "4a", 0, 0, 0.7315], ["Se", "8c", 0, 0.2376, 0.8604], ["S", "8d", 0.232, 0, 0.6124]], "relaxed_in": "r²SCAN", "starting_structure": "a calculated one from the Open Quantum Materials Database", "slab": {"atoms": 96, "thickness_A": 17.9, "surface_cell": {"a": 10.03, "b": 10.74, "gamma": 75.2}}}, "values": {"mean_surface_energy_J_per_m2": null, "ionisation_energy_eV": null, "electron_affinity_eV": null}, "ground_state": {"method": "r²SCAN", "program": "dft", "energy_above_hull_meV_per_atom": 14, "magnetic_order": "none"}, "notes_on_the_results": {"notes": ["As cut, the slab has an electric field inside, from a polar cut or from charge that passes between its sides, and it wasn't relaxed. Another termination of this face needn't have one. Such a field tilts a slab's levels, and makes its energy depend on its thickness. So its figures are unreliable, and none is given as a value."], "on_the_method": {"known_error": "None applies, since it gives no value."}}, "run_times": {"this_property": ["The learned potential PET-OMat, first guess at the structure, which DFT may not use (8 atoms): 9 s on 4 vCPUs (AMD EPYC).", "The learned potential PET-OMat, screening and relaxations of candidate slabs, 4 runs (at most 128 atoms): from 57 s (1 face) to 4.2 min (13 faces) on 16 vCPUs, summing to 7.5 min.", "r²SCAN single point, 7 runs: from 19 s (32 atoms, 16 k-points, cell with vacuum) to 7.2 min (80 atoms, 54 k-points, cell with vacuum) on 16 vCPUs (AMD EPYC), summing to 13 min.", "r²SCAN single point, 4 runs: from 19 s (8 atoms, 80 k-points) to 68 s (24 atoms, 16 k-points, cell with vacuum) on 4 vCPUs (AMD EPYC), summing to 2.5 min.", "r²SCAN relaxation in a fixed cell, 4 runs (6 k-points, cell with vacuum): from 24 s (32 atoms, 6 steps) to 96 s (80 atoms, 6 steps) on 16 vCPUs (AMD EPYC), summing to 3.3 min.", "r²SCAN single point, 12 runs: from 17 s (32 atoms, 8 k-points, cell with vacuum) to 6.5 min (96 atoms, 36 k-points, cell with vacuum) on 16 vCPUs (AMD EPYC), summing to 16 min.", "r²SCAN single point, 5 runs: from 7 s (8 atoms, 72 k-points) to 29 s (8 atoms, 216 k-points) on 4 vCPUs (AMD EPYC), summing to 80 s.", "r²SCAN single point with band energies, 3 runs (cell with vacuum): from 60 s (40 atoms, 16 k-points, bands at 20 k-points) to 2.8 min (80 atoms, 8 k-points, bands at 17 k-points) on 16 vCPUs (AMD EPYC), summing to 5.2 min.", "HSE06 single point with band energies (8 atoms, 5×5×5 k-mesh, bands at 3 k-points): 40 s on 16 vCPUs (AMD EPYC).", "r²SCAN single point with band energies, 2 runs (8 atoms, bands at 1 k-point): 12 s (4×4×4 k-mesh) and 18 s (5×5×5 k-mesh) on 4 vCPUs (AMD EPYC).", "HSE06 single point, 3 runs (cell with vacuum): from 22 s (24 atoms, 4 k-points) to 98 s (48 atoms, 4 k-points) on 16 vCPUs (AMD EPYC), summing to 3.3 min.", "r²SCAN relaxation in a fixed cell, 2 runs (9 k-points, cell with vacuum): 24 s (24 atoms, 5 steps) and 42 s (40 atoms, 6 steps) on 16 vCPUs (AMD EPYC).", "Together these used 14 vCPU-hours.", "These runs were for 6 cuts of its faces together."]}}